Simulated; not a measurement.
{"formula": "LaNb3O9", "space_group": "C2", "property": "band gap under pressure", "method": {"name": "r²SCAN, from cells of slightly less and more volume with the shape and atoms relaxed, at 0 K", "program": "dft", "known_error": "In our tests of r²SCAN on nine mostly stiff crystals without moments, the gap's dE/d ln V was on average 1.0 eV from the measured one and its dE/dP 7 meV per GPa, though a soft crystal's error per GPa can be many times that."}, "notes": ["The remaining notes are on the crystal's structure and ground state.", "The gap in r²SCAN is typically 20 to 30% too narrow, by our tests."], "caution": "Some of these results are doubtful; see the notes after them.", "structure": {"cell": {"a": 16.776, "b": 5.578, "c": 9.688, "beta": 125.5}, "sites": [["La", "4c", 0.1691, 0, 0.3373], ["Nb", "4c", 0.0755, 0.501, 0.4109], ["Nb", "4c", 0.0844, 1.0042, 0.9174], ["Nb", "4c", 0.2479, 1.0007, 0.762], ["O", "2a", 0, 0.9838, 0], ["O", "2b", 0, 0.4761, 0.5], ["O", "4c", 0.0092, 0.2203, 0.2527], ["O", "4c", 0.009, 0.7403, 0.249], ["O", "4c", 0.164, 0.7403, 0.0972], ["O", "4c", 0.1659, 0.2214, 0.0984], ["O", "4c", 0.1662, 0.978, 0.8364], ["O", "4c", 0.1734, 0.2219, 0.5761], ["O", "4c", 0.1736, 0.7238, 0.5767], ["O", "4c", 0.1751, 0.4663, 0.3512]], "relaxed_in": "r²SCAN", "starting_structure": "a calculated one from the Alexandria database"}, "values": {"gap_slope_with_pressure_meV_per_GPa": -42.8, "gap_slope_with_log_volume_eV": 6.8, "least_direct_gap_slope_with_log_volume_eV": null, "hydrostatic_bulk_modulus_GPa": 159}, "ground_state": {"method": "r²SCAN", "program": "dft", "energy_above_hull_meV_per_atom": 25, "band_gap_eV": 2.6, "magnetic_order": "none"}, "notes_on_the_results": {"notes": ["With 2% less and more volume (steps of 0.02 in ln V), and the shape and atoms relaxed, the pressure changes by +3.49 and −2.86 GPa, which is a bulk modulus of 159 GPa. Each 1% of volume changes a by 0.15%, b by 0.52% and c by 0.18%, and the angles too.", "The r²SCAN gap changes by −138 meV when squeezed and by +134 meV when stretched, so dE/d ln V is 6.80 eV and dE/dP is −42.8 meV per GPa.", "The least direct gap is given no slope, since the cell folds the bands of a smaller one.", "Its elastic constants didn't settle whether the structure is mechanically stable, and these results are for it with its symmetry kept.", "The remaining notes are on the crystal's structure and ground state.", "The crystal lies 25 meV per atom above another structure of this formula, one from Alexandria in space group P2_1/m."]}, "run_times": {"this_property": ["r²SCAN relaxation in a fixed cell, 9 runs (26 atoms, 120 k-points): from 23 s (1 step) to 86 s (6 steps) on 16 vCPUs, summing to 8.5 min.", "r²SCAN single point with band energies, 3 runs (26 atoms, 36 k-points): from 19 s (bands at 42 k-points) to 44 s (bands at 52 k-points) on 16 vCPUs (Intel Xeon), summing to 91 s.", "Together these used 2.7 vCPU-hours."]}}